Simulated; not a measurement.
{"fragment": "MoOF4", "formula": "MoOF4", "covered_by": "CO*, 12 in the cell, or 10.7 a nm²", "face": "Mo(110)", "about": "Part of a network of reactions for the thermal atomic layer deposition of Mo on itself. The slab was cut from the crystal at rev-vdW-DF2's lattice (a = 3.149 Å), and is 6.7 Å thick, with its lowest 50% of atoms held. In rev-vdW-DF2's tests of this slab with Cl, CO and an adatom, a finer k-mesh than the energies' moved an energy of adsorption by up to 0.03 eV (1.5%), a wider cell (where the site was the same) by 0.02 eV (0.8%), and more held layers by 0.02 eV (0.9%), where the percentages are of those energies' mean size. ", "method": "Plane-wave PAW DFT in our DFT code. rev-vdW-DF2 made the structures and vibrations, from starts that learned potentials proposed, and r²SCAN+rVV10, optB88-vdW and RPBE are single points on those structures. optB88-vdW is close kin to rev-vdW-DF2, so their agreement shows little. RPBE has no dispersion, so it binds large fragments too weakly, to the slab and to each other. A star marks what is adsorbed. Energies are electronic, with no zero-point energy unless they say so. PET-MAD ran with D3 dispersion. The slab is Mo64, with its lowest 32 atoms held, in a cell of 1.12 nm² by 27.5 Å, with a dipole correction. Its k-mesh is 2×2 shifted for structures and 3×3 for energies, which are extrapolated from a Gaussian smearing of 0.2 eV. Each energy had a search for lower electronic states. rev-vdW-DF2's also tested for a magnet, and the other methods have spin only where it found one. In a bond or a structure the slab's atoms are marked (s) and the layer's (l), and z is from the slab's highest atom under the layer alone. Atoms count as bonded within 1.22 times the sum of their covalent radii plus 0.1 Å, and hollows of different stacking aren't told apart. Wavenumbers are with the slab held still, so by the reduced mass the stretch of a bond to one of its atoms is too low, by up to about half where that atom is much the lighter. The layer is held still too, so the stretch of a heavy atom's bond to one of its light atoms can be several times too low. The layer's copies are spectators, and whatever the equation names is added to them. Every structure has that same count, which stay whole on the slab but are arranged anew, and its energy is taken against the layer alone, as its own search arranged it, which needn't be the lowest way. What is added can squeeze the spectators into the rest of a small cell, which can cost more than on a wide face at this coverage. Only a metal atom that is added, bare or in a complex, may bond to spectators, and not if one of its ligands is their like. Any other bond to one counts as another species, and so as another step. Whether such a layer would form, or last at a process's temperature, isn't tested here.", "the_layer_alone_in_rev-vdW-DF2": {"copies_by_their_bonds": {"C to 1 Mo": 8, "C to 3 Mo": 4}}, "known_errors": ["Against 9 binding energies of H, O and small molecules on Ru, Rh and Ir, derived from measurements, the mean absolute error was 0.33 eV (29% of the mean size) in rev-vdW-DF2, 0.49 (43%) in r²SCAN+rVV10, 0.33 (29%) in optB88-vdW and 0.29 (25%) in RPBE. In rev-vdW-DF2, all of them were too strong. RPBE's error is mostly that of NH₃ and two alkanes, which it binds too weakly or not at all. In rev-vdW-DF2, 7 differences between them of over 0.2 eV (0.61 on average) were 25% off, and 100% had the right sign. So rev-vdW-DF2 missed our pass mark (0.2 eV and 25%, with differences under 50% off and 85% right in sign). Trends between faces are barely tested. No measured case had a halogen, a precursor or a large ligand, or was on Mo or a compound.", "In all 26 whole reactions that were checked against tabulated enthalpies (of metal halides, carbonyls and RuO₄), all four methods put the way from the gaseous precursor to the film too far uphill, by a mean 1.6 to 1.9 eV a molecule (47% to 57% of the mean size). Their spread doesn't show this error, and how it's shared among the steps is unknown.", "That check is of clean faces. Among spectators only two values were checked, water's binding among O on Ru and CO's barrier to burning among O on Rh (with 0.44 of a layer, against the measured 0.5), and the mean absolute error was 0.18 eV (20% of the mean size) in rev-vdW-DF2, 0.33 (37%) in r²SCAN+rVV10, 0.18 (21%) in optB88-vdW and 0.27 (30%) in RPBE. These are too few for a pass.", "A lower arrangement may exist. A fragment that is no step's reactant has seldom had such a start.", "Of 161 random states and tops on covered faces, a search twice as long from another seed found one lower by over 0.1 eV for 29 (18%), by 1.12 eV at most, and only a higher one for 25. It found one for 1 of the 2 that had none.", "In 14 random cases with no spin in the narrower cells, VASP's r²SCAN+rVV10 gave the saddles' heights over their two ends within 0.008 eV of this program's on average (1.0% of their mean size), and 0.04 eV at worst."], "search": "The learned potential PET-MAD relaxed 56 starts, and then 32 changes to the lowest. The starts brought the free molecule down onto the layer or into a hole in it, or took its poses from the clean face, so a lower form may lie behind a barrier. Some were set aside, as it broke up (1 start). Another learned potential relaxed the lowest again. DFT relaxed 6 of the proposed structures. The given state is from one that was taken from the path of a step.", "reaction": "MoOF4(g) → MoOF4*", "its_energy_eV": {"covered": {"rev-vdW-DF2": -0.92, "r²SCAN+rVV10": -1.41, "optB88-vdW": -1.05, "RPBE": 1.05, "range": "2.46 eV, 222% of their mean size (0.49 eV without RPBE)", "signs": "differ, but only by RPBE's"}, "clean": {"rev-vdW-DF2": -3.61, "r²SCAN+rVV10": -4.19, "optB88-vdW": -3.7, "RPBE": -2.01}}, "rise_from_the_clean_face_eV": {"rev-vdW-DF2": 2.68, "r²SCAN+rVV10": 2.78, "optB88-vdW": 2.66, "RPBE": 3.06, "range": "0.40 eV, 14% of their mean size (0.12 eV without RPBE)", "signs": "agree"}, "entrance": {"about": "A rough estimate of what it costs to get through the layer. PET-MAD pressed the molecule through the layer onto the slab and lifted it off in several ways, and DFT relaxed only the highest point of the lowest one or two, with the height of its centre held and springs that keep its bonds from stretching far, which can raise it. A point whose layer then moved by over 0.8 Å is passed over, so the easiest way in may be lower. It lay 2.1 Å from the slab. That is no saddle, it includes any rearranging of the layer, and the factor has no entropy. In rev-vdW-DF2 it takes 1.7 eV/Å to hold it there, so it's on a steep slope, and the top lies elsewhere. The layer moved by up to 0.3 Å in that relaxation, so a point further in may lie higher.", "above_the_free_molecule_eV": {"rev-vdW-DF2": 0.42, "r²SCAN+rVV10": -0.16, "optB88-vdW": 0.35, "RPBE": 2.93, "range": "3.09 eV, 320% of their mean size (0.58 eV without RPBE)", "signs": "differ"}, "°C": [200, 300, 400], "log10_Boltzmann_factor": {"rev-vdW-DF2": [-4.5, -3.7, -3.2], "r²SCAN+rVV10": [0.0, 0.0, 0.0], "optB88-vdW": [-3.7, -3.0, -2.6], "RPBE": [-31.2, -25.8, -21.9], "range": [31.2, 25.8, 21.9], "range_without_RPBE": [4.5, 3.7, 3.2]}}, "in_rev-vdW-DF2": {"bonded": "F to 1 Mo; F to 2 Mo; Mo to a spectator's O", "bonded_on_the_clean_face": "Mo to 4 Mo; F to 1 Mo (×3); O to 3 Mo", "bonds_to_the_slab_Å": {"F2–Mo(s)": [2.15], "F3–Mo(s)": [2.19, 2.21]}, "own_bonds_Å": {"Mo1–F2": 2.04, "Mo1–F3": 2.45, "Mo1–F4": 1.85, "Mo1–F5": 1.84, "Mo1–O6": 1.66}, "bader_charge_e": -0.43, "bader_charges_e": {"Mo1": 2.71, "F2": -0.69, "F3": -0.72, "F4": -0.55, "F5": -0.54, "O6": -0.63}, "work_function_eV": {"the_layer_alone": 6.63, "with_it": 6.52}, "wavenumbers_cm-1": "61 85 95 153 156 186 218 231 236 265 287 315 316 360 428 676 682 1028", "to_the_nearest_spectators_Å": ["Mo1–O(l) 1.94", "F3–C(l) 2.62", "F4–O(l) 2.71"], "structure_Å": "Mo1 0.00 0.00 3.70; F2 -0.53 1.23 2.16; F3 -0.73 -1.25 1.72; F4 -1.83 -0.09 3.95; F5 0.25 -1.66 4.47; O6 0.51 1.04 4.89; Mo(s) -0.34 1.36 0.02; Mo(s) -2.08 -1.23 -0.02; Mo(s) 0.59 -1.30 -0.03; O(l) 1.58 -0.12 2.59; C(l) -1.04 -3.84 1.92; O(l) -4.13 0.59 2.69"}, "notes": ["MoOF4* is bound differently on the clean face (Mo to 4 Mo; F to 1 Mo (×3); O to 3 Mo), so the two faces' values are of unlike states."], "doubts": ["Some of these results are doubtful; see the notes after them."], "notes_on_the_results": {"doubts": ["In MoOF4* one Mo–F bond is 2.45 Å, against another's 1.84, so that ligand has nearly left.", "On PET-MAD 55 of 112 starts of MoOF4* on the clean face broke up, so it may split as it lands. Its state is only the lowest that stayed whole."]}, "run_times": ["a search for a fragment's layers with the learned potential PET-MAD (104 atoms): 2,762 s on 16 vCPUs (AMD EPYC).", "anneals by molecular dynamics, and relaxations with a learned potential, and not DFT (88 atoms): 91 s on one shared H100.", "relaxations with a learned potential, and not DFT, 2 runs (88 to 94 atoms): 1 s each on one shared H100.", "rev-vdW-DF2 relaxation of a slab in our DFT code, 10 runs (88 to 94 atoms): 81 to 603 s each on 16 vCPUs (AMD EPYC, Intel Xeon).", "rev-vdW-DF2 single point on a slab in our DFT code, with a search for lower electronic states, 7 runs (88 to 94 atoms): 29 to 1,020 s each on 16 vCPUs (AMD EPYC, Intel Xeon).", "a search for a fragment's poses with the learned potential PET-MAD (70 atoms): 1,180 s on 16 vCPUs (AMD EPYC).", "a search for a fragment's poses among spectators with the learned potential PET-MAD (94 atoms): 864 s on 16 vCPUs (AMD EPYC).", "r²SCAN+rVV10 single point on a slab in our DFT code, with a search for lower electronic states, 4 runs (88 to 94 atoms): 214 to 581 s each on 16 vCPUs (AMD EPYC, Intel Xeon).", "optB88-vdW single point on a slab in our DFT code, with a search for lower electronic states, 4 runs (88 to 94 atoms): 65 to 1,080 s each on 16 vCPUs (AMD EPYC, Intel Xeon).", "RPBE single point on a slab in our DFT code, with a search for lower electronic states, 4 runs (88 to 94 atoms): 43 to 314 s each on 16 vCPUs (AMD EPYC, Intel Xeon).", "rev-vdW-DF2 force constants of an adsorbate by finite differences in our DFT code (94 atoms): 570 s on 16 vCPUs (AMD EPYC).", "rev-vdW-DF2 relaxation with a molecule's height held in our DFT code, with the learned potential PET-MAD choosing the steps (94 atoms): 508 s on 16 vCPUs (Intel Xeon)."]}